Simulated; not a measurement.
{"formula": "Mn7Sb(PO4)12", "space_group": "P1", "property": "Mössbauer parameters", "of": {"nucleus": "121Sb"}, "method": {"name": "r²SCAN", "program": "dft", "known_error": "In our tests its isomer shifts missed 16 measured ones by 0.5 mm/s on average, and its quadrupole couplings missed 83 measured ones of various elements, three of them Sb's, by 10% in the median."}, "notes": ["The parameters are for atoms at rest. Velocities are for the γ ray of 37.13 keV. They are calculated without the U, on the structure and in the magnetic order that r²SCAN+U gave. The coupling is eQVzz, for the ground level's tabulated quadrupole moment Q of −543 mb (Stone, IAEA, INDC(NDS)-0833, 2021).", "The hyperfine field rests on the calculated magnetic order, leaves out its orbital and dipolar parts, and isn't given as a value. At Sb in Pd₂MnSb it was 15% too large (Phys. Rev. C 13, OSTI 7362589).", "The isomer shift is against InSb, from the density at the nucleus by a straight line that is fitted to the measured shifts of 16 sites. In our tests that line put InSb itself at +0.47 mm/s, and not at zero. How well it ranks similar crystals hasn't been tested.", "Spin–orbit coupling is left out, which can move the gradients at and beside Sb. In our tests it moved some heavy elements' by next to nothing, and Bi's in Bi₂Se₃ by over half.", "The gradients are those of the magnetic state, whose order, uneven filling of the orbitals or slight distortion can give a site a gradient or an asymmetry that the structure's symmetry forbids.", "The remaining notes are on the crystal's structure and ground state.", "r²SCAN+U can choose the wrong magnetic order, or give one to a crystal that really has none."], "caution": "The crystal's structure or ground state is in some doubt; see the notes after the results.", "values": {"sites": {"Sb": {"isomer_shift_mm_per_s": 10.27, "quadrupole_coupling_mm_per_s": -1.29, "Vzz_1e21_V_per_m2": 2.94, "asymmetry": 0.12, "Vzz_axis": "at 70° to its shortest bond (to O)", "contact_hyperfine_field_T": null}}}, "structure": {"cell": {"a": 8.388, "b": 8.153, "c": 11.461, "alpha": 90.92, "beta": 90.1, "gamma": 89.85}, "sites": [["Mn", "1a", 0, 0, 0], ["Mn", "1a", -0.0054, 0.5052, 0.2661], ["Mn", "1a", 0.06, -0.0028, 0.4973], ["Mn", "1a", 0.0587, 0.503, 0.7659], ["Mn", "1a", 0.497, 0.4988, -0.0006], ["Mn", "1a", 0.4987, -0.0004, 0.2656], ["Mn", "1a", 0.556, 0.0042, 0.7706], ["Sb", "1a", 0.5577, 0.5003, 0.5034], ["P", "1a", 0.1427, 0.1443, 0.2372], ["P", "1a", 0.1437, 0.6445, 0.0315], ["P", "1a", 0.2747, 0.7192, 0.3868], ["P", "1a", 0.2773, 0.2177, 0.8935], ["P", "1a", 0.4078, 0.1369, 0.5328], ["P", "1a", 0.4079, 0.645, 0.7465], ["P", "1a", 0.6438, 0.8611, 0.0271], ["P", "1a", 0.6482, 0.3539, 0.2305], ["P", "1a", 0.7783, 0.2878, 0.8735], ["P", "1a", 0.7789, 0.7885, 0.3732], ["P", "1a", 0.9131, 0.858, 0.7343], ["P", "1a", 0.9196, 0.3608, 0.5279], ["O", "1a", 0.042, 0.529, 0.1052], ["O", "1a", 0.0273, 0.1228, 0.1353], ["O", "1a", 0.0091, 0.9747, 0.6578], ["O", "1a", 0.0375, 0.3844, 0.6272], ["O", "1a", 0.0896, 0.0345, 0.3374], ["O", "1a", 0.1053, 0.6163, 0.9037], ["O", "1a", 0.1452, 0.3264, 0.2735], ["O", "1a", 0.1052, 0.8231, 0.068], ["O", "1a", 0.2072, 0.8219, 0.4893], ["O", "1a", 0.156, 0.3177, 0.8259], ["O", "1a", 0.1503, 0.6618, 0.2984], ["O", "1a", 0.1989, 0.0661, 0.9446], ["O", "1a", 0.2264, 0.1305, 0.5473], ["O", "1a", 0.2443, 0.5946, 0.6999], ["O", "1a", 0.3238, 0.6264, 0.0535], ["O", "1a", 0.31, 0.088, 0.2003], ["O", "1a", 0.3505, 0.5647, 0.4407], ["O", "1a", 0.3992, 0.1604, 0.8015], ["O", "1a", 0.3545, 0.3158, 0.9951], ["O", "1a", 0.4014, 0.8113, 0.3199], ["O", "1a", 0.4502, 0.3145, 0.5709], ["O", "1a", 0.4113, 0.825, 0.7861], ["O", "1a", 0.4557, 0.526, 0.8424], ["O", "1a", 0.4545, 0.1096, 0.4061], ["O", "1a", 0.527, 0.8813, 0.1279], ["O", "1a", 0.5503, 0.4757, 0.1592], ["O", "1a", 0.5004, 0.0179, 0.61], ["O", "1a", 0.5294, 0.6255, 0.6467], ["O", "1a", 0.6105, 0.384, 0.3598], ["O", "1a", 0.5964, 0.9793, 0.9295], ["O", "1a", 0.6411, 0.6809, -0.0131], ["O", "1a", 0.6013, 0.1784, 0.1962], ["O", "1a", 0.6997, 0.1876, 0.7728], ["O", "1a", 0.6548, 0.6978, 0.4465], ["O", "1a", 0.6579, 0.3459, 0.9655], ["O", "1a", 0.6994, 0.9383, 0.3197], ["O", "1a", 0.7316, 0.8774, 0.7192], ["O", "1a", 0.753, 0.4125, 0.5722], ["O", "1a", 0.8124, 0.9115, 0.0663], ["O", "1a", 0.8286, 0.3667, 0.2134], ["O", "1a", 0.8588, 0.4367, 0.8211], ["O", "1a", 0.9035, 0.8445, 0.4615], ["O", "1a", 0.8986, 0.1821, 0.9378], ["O", "1a", 0.8433, 0.6786, 0.2733], ["O", "1a", 0.95, 0.68, 0.699], ["O", "1a", 0.9148, 0.1781, 0.4919], ["O", "1a", 0.9621, 0.4698, 0.4254], ["O", "1a", 0.9565, 0.8879, 0.8616]], "relaxed_in": "r²SCAN+U (U = 1.7 eV on Mn)", "starting_structure": "a calculated one from the Materials Project"}, "ground_state": {"method": "r²SCAN+U", "program": "dft", "energy_above_hull_meV_per_atom": 66, "magnetic_order": "ferrimagnetic", "kind_of_order_is_decided_in_this_method": false}, "notes_on_the_results": {"notes": ["At Sb the calculation gives a contact hyperfine field of size 2.8 T.", "By Löwdin's projections, Sb's valence shell holds 0.89 s and 1.65 p electrons, of which the p orbital along the axis of Vzz holds 0.54 electrons, and the two across it 0.55 each on average. These counts move charge from anions to cations, so they compare only between sites with like neighbours, and to about 0.03 electron. In our tests an imbalance of under 0.2 electron followed the gradient poorly. In a few test crystals an s electron was worth about −19 mm/s of shift, and a p electron +1.", "The remaining notes are on the crystal's structure and ground state.", "The crystal's relaxation moved far from the starting structure.", "The magnetic order is undecided, since the lowest states are too close to rank with confidence.", "The electrons with a U may settle in several states, and this is the lowest that a search found in this cell.", "The ground state's Fermi level lies about 0.2 eV below a gap of about 1.8 eV, with 3 holes between them for every 68 atoms. A functional without exact exchange, or a high symmetry, can spread out a carrier that the real crystal traps.", "The crystal comes out as a metal with its U, which suits insulators: a U favours moments, and an order of charges or orbitals that would open a gap can be missed."]}, "run_times": {"this_property": ["r²SCAN single point, 3 runs (68 atoms, spin-polarised): from 2.3 min (18 k-points) to 46 min (108 k-points) on 16 vCPUs, summing to 79 min.", "r²SCAN single point with electric field gradients, 2 runs (68 atoms, spin-polarised): 22 min (72 k-points) and 54 min (140 k-points) on 16 vCPUs (Intel Xeon).", "Together these used 41 vCPU-hours."]}}